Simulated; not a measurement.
{"formula": "C9H14N2O2", "space_group": "P2_1", "property": "refractive index and optical absorption", "method": {"name": "r²SCAN+rVV10 by independent particles, moved to HSE06's gap, without excitons, local fields, phonons or spin–orbit coupling", "program": "dft", "known_error": "In our tests on three crystals of molecules or rare-gas atoms the refractive index was 6 to 9% too high, partly because their relaxed cells are denser than the measured ones."}, "notes": ["Local fields, which are strong in a molecule or a molecular ion, would lower the index most along its bonds, and can halve the birefringence, though they hardly changed a carbonate's.", "The onsets rest on HSE06's gap, which is too narrow in such crystals, and leave out excitons, which lower a real edge and so take back much of that error, or reverse it. In our two tests, that gap lay 0.3 and 0.4 eV above the measured edge of absorption.", "Coordinates of k are in the reciprocal axes of the conventional cell.", "The remaining notes are on the crystal's structure and ground state.", "In a crystal of molecules, the gap in r²SCAN+rVV10 was typically 35 to 45% narrower than by G₀W₀ in our tests."], "values": {"refractive_index_at_long_wavelengths": 1.62, "electronic_permittivity": 2.64, "refractive_index_at_589_nm": 1.64, "refractive_index_at_589_nm_by_polarisation": {"at 35° from c": 1.55, "along b": 1.68, "at 32° from a": 1.69}, "birefringence_at_long_wavelengths": 0.124, "birefringence_at_589_nm": 0.134, "abbe_number": 53, "onset_of_direct_absorption_at_1_per_μm_eV": 5.99, "onset_above_band_gap_eV": 0.06, "onset_of_direct_absorption_at_10_per_μm_eV": 6.12, "direct_absorption_at_589_nm_per_μm": 0, "efficiency_of_an_ideal_solar_cell_0.5_μm_thick_by_direct_absorption_percent": 0.0}, "structure": {"cell": {"a": 6.555, "b": 9.877, "c": 6.751, "beta": 92.85}, "sites": [["C", "2a", -0.0007, 0, 0.308], ["C", "2a", 0.0037, 0.2178, 0.1397], ["C", "2a", 0.1268, 0.7294, 0.6807], ["C", "2a", 0.1893, 0.5823, 0.6441], ["C", "2a", 0.1591, 0.3296, 0.114], ["C", "2a", 0.2678, 0.0473, 0.0773], ["C", "2a", 0.3031, 0.1314, 0.7316], ["C", "2a", 0.3658, 0.1538, 0.9514], ["C", "2a", 0.4055, 0.2312, 0.5965], ["H", "2a", 0.0367, 0.4023, 0.7607], ["H", "2a", 0.0333, 0.7687, 0.5552], ["H", "2a", 0.0952, 0.7141, 0.997], ["H", "2a", 0.0994, 0.9817, 0.4395], ["H", "2a", 0.1364, 0.1357, 0.7121], ["H", "2a", 0.2325, 0.5637, 0.4927], ["H", "2a", 0.256, 0.7973, 0.7086], ["H", "2a", 0.3179, 0.554, 0.745], ["H", "2a", 0.3476, 0.0277, 0.6961], ["H", "2a", 0.3484, 0.3339, 0.6145], ["H", "2a", 0.3789, 0.2027, 0.4412], ["H", "2a", 0.4365, 0.3611, 0.9954], ["H", "2a", 0.4299, 0.7343, 0.3702], ["H", "2a", 0.4689, 0.6376, 0.0315], ["O", "2a", 0.1307, 0.4463, 0.1703], ["O", "2a", 0.3375, 0.9308, 0.0925], ["N", "2a", 0.1047, 0.0868, 0.1707], ["N", "2a", 0.3264, 0.2902, 0.0221]], "relaxed_in": "r²SCAN+rVV10", "starting_structure": "a measured one from the Crystallography Open Database"}, "ground_state": {"method": "r²SCAN+rVV10", "program": "dft", "energy_above_hull_meV_per_atom": 121, "magnetic_order": "none"}, "notes_on_the_results": {"notes": ["Every transition is moved up by 1.13 eV, which makes the least direct gap 5.99 eV, as in HSE06. The band gap in HSE06 is 5.94 eV, and without phonons nothing is absorbed between the two.", "The transition across r²SCAN+rVV10's least direct gap, at a point near k = (0.33, 0, −0.25), is weak: its Kane energy 2|p|²/m is 0.17 eV, as a mean over polarisations. The first transition at that point whose mean Kane energy is 1 eV or more lies 2.76 eV higher.", "Some polarisation reaches 1 per μm at 5.99 eV, and at 6.18 eV all of them do, a spread of 0.19 eV. The first polarisation lies along b and the last at 28° from c, 90° apart.", "Up to 13 eV, the mean ε₂, smoothed by 0.1 eV, has peaks of 1.5 at 6.5 eV, 1.7 at 6.9 eV and 2.2 at 10.6 eV.", "The remaining notes are on the crystal's structure and ground state.", "Its volume ends 9% smaller than in the measured structure from which it began. The calculation leaves out thermal and zero-point expansion."]}, "run_times": {"this_property": ["HSE06 single point with band energies (54 atoms, 12 k-points, bands at 10 k-points): 56 s on 16 vCPUs (Intel Xeon).", "r²SCAN+rVV10 single point with independent-particle optics (54 atoms, 36 k-points, 18-point k-mesh for the optics, 188 bands, k·p interpolation between the k-points): 34 s on 16 vCPUs (Intel Xeon).", "r²SCAN+rVV10 single point with independent-particle optics (54 atoms, 36 k-points, 1 k-point for the optics, 82 empty bands): 56 s on 16 vCPUs (Intel Xeon).", "Together these used 39 vCPU-minutes."]}}